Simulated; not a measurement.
{"formula": "Y8Cu2S", "space_group": "C2/m", "property": "magnetic ground state among collinear orders", "method": {"name": "r²SCAN", "program": "dft", "known_error": "On metals with no moment on V to Ni or in an f shell in our tests, it told rightly whether a magnet has a net moment or is an antiferromagnet in 4 of 7, gave moments to 7 of 18 that have no magnetic order, and made weak magnets' moments several times too large. Its competing phases and elements may have used any of our builds. Put on one zero, their energies agreed within 0.13 meV per atom in nine of ten, but about one magnetic run in fifty ended in another state."}, "notes": ["The moments are spins alone, and a site's is that within a sphere whose radius is about 0.4 of its atom's shortest bond.", "A label such as Y1 counts that element's sites, in the structure's order.", "r²SCAN can give a metal moments that are too large, or that the real one lacks, and can choose the wrong order."], "caution": "Some of these results are doubtful; see the notes after them.", "structure": {"cell": {"a": 18.03, "b": 3.738, "c": 9.019, "beta": 95.76}, "sites": [["Y", "4i", 0.0954, 0, 0.5497], ["Y", "4i", 0.1544, 0, 0.9858], ["Y", "4i", 0.2828, 0, 0.6705], ["Y", "4i", 0.4829, 0, 0.781], ["Cu", "4i", 0.3276, 0, 0.2464], ["S", "2a", 0, 0, 0]], "relaxed_in": "r²SCAN", "starting_structure": "a calculated one from the Alexandria database"}, "values": {"magnetic_order": "antiferromagnetic", "kind_of_order_is_decided_in_this_method": false, "net_moment_μB_per_formula_unit": 0.0, "site_moments_μB": {"Y1": [0.1, -0.1], "Y2": [0.1, -0.1], "Y3": [0.1, -0.1], "Y4": [0.18, -0.18]}, "list_of_orders": [{"order": "spins opposed in none of the Y1–Y1 pairs at 3.42 Å, all of the Y4–Y4 pairs at 3.97 Å and all at 5.44 Å", "energy_meV_per_magnetic_atom": -1.9}, {"order": "parallel spins", "energy_meV_per_magnetic_atom": 0}, {"order": "spins opposed in all of the Y1–Y1 pairs at 3.42 Å, all of the Y1–Y3 pairs at 3.45 Å, none at 3.62 Å, all of the Y4–Y4 pairs at 3.97 Å and all at 5.44 Å", "energy_meV_per_magnetic_atom": 1.7}]}, "ground_state": {"method": "r²SCAN", "program": "dft", "energy_above_hull_meV_per_atom": 44}, "notes_on_the_results": {"notes": ["By their coarse meshes of k-points, the list's energies can be several meV off.", "The magnetic order is undecided, since the lowest states are too close to rank with confidence. One of them has a net moment of 2.7 μB per formula unit, and the values are for another. Spins are opposed in all of the Y1–Y3 pairs at 3.45 Å and in none of the Y1–Y1 pairs at 3.47 Å. The pairs that S bridges at over 140° are Y–S–Y at 5.43 Å (180°) and 5.60 Å (180°), all opposed.", "This is the lowest state found from 13 collinear starts. The list's distances and energies, per Y, are from rougher runs with fewer k-points, on the structure relaxed from parallel spins. The order that ends lowest has none of Y1–Y1 at 3.42 Å, all of Y1–Y3 at 3.45 Å, all at 3.62 Å, all of Y4–Y4 at 3.97 Å and all at 5.44 Å opposed. With the two compared states relaxed and with the full k-points, this state lies 3.0 meV per Y below parallel spins. The list leaves out further states, from +3.1 up."]}}